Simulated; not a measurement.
{"formula": "KRuO4", "space_group": "I4_1/a", "property": "Mössbauer parameters", "of": {"nucleus": "99Ru"}, "method": {"name": "r²SCAN", "program": "dft", "known_error": "In our tests its isomer shifts missed 11 measured ones by 0.06 mm/s on average, of a range of 1.9."}, "notes": ["The parameters are for atoms at rest. Velocities are for the γ ray of 89.4 keV. The coupling is eQVzz, for the excited level's tabulated quadrupole moment Q of +231 mb (Stone, IAEA, INDC(NDS)-0833, 2021).", "The hyperfine field rests on the calculated magnetic order, leaves out its orbital and dipolar parts, which can be as large, and isn't given as a value. In our tests on two oxides, with parallel spins, it was 0.9 and 2.9 times the measured one.", "The isomer shift is against Ru metal, from the density at the nucleus by a straight line that is fitted to the measured shifts of 11 sites. Four of those are complex ions, which we calculated in salts of our own choice. We haven't compared this nucleus's calculated couplings with measured ones.", "The gradients are those of the magnetic state, whose order, uneven filling of the orbitals or slight distortion can give a site a gradient or an asymmetry that the structure's symmetry forbids.", "The gradient at Ru depends on how its open d shell is filled, which spin–orbit coupling, left out here, can change. In our tests on four salts of Fe with nearly degenerate d orbitals, the splittings were mostly 1.6 to 3 times too large.", "The remaining notes are on the crystal's structure and ground state.", "r²SCAN can choose the wrong magnetic order, or give one to a crystal that really has none."], "caution": "The crystal's structure or ground state is in some doubt; see the notes after the results.", "values": {"sites": {"Ru": {"isomer_shift_mm_per_s": 0.77, "quadrupole_coupling_mm_per_s": -0.99, "Vzz_1e21_V_per_m2": -12.8, "asymmetry": 0.0, "Vzz_axis": "along c", "contact_hyperfine_field_T": null}}}, "structure": {"origin_choice": 2, "cell": {"a": 5.652, "c": 12.607}, "sites": [["K", "4a", 0, 0.25, 0.125], ["Ru", "4b", 0, 0.25, 0.625], ["O", "16f", 0.1227, 0.0248, 0.6991]], "relaxed_in": "r²SCAN", "starting_structure": "a measured one from the Crystallography Open Database"}, "ground_state": {"method": "r²SCAN", "program": "dft", "energy_above_hull_meV_per_atom": 0, "magnetic_order": "antiferromagnetic"}, "notes_on_the_results": {"notes": ["At Ru the calculation gives a contact hyperfine field of size 12.7 T.", "By Löwdin's projections, Ru's d orbitals hold 5.86 electrons, and dxy + dx²−y² − (dxz + dyz)/2 − dz² is −0.32, with z along the axis of Vzz. These counts move charge from anions to cations, so they compare only between sites with like neighbours, and to about 0.03 electron. A positive imbalance makes Vzz more positive, but uneven p orbitals, which aren't counted, often outweigh it.", "The remaining notes are on the crystal's structure and ground state.", "Without a U, the gap in r²SCAN of a compound with moments on an open d shell can be several times too narrow.", "The ground state leaves out spin–orbit coupling, which is strong on Ru, and can change or remove the moments, and with them the order and any gap."]}, "run_times": {"this_property": ["r²SCAN single point with electric field gradients (12 atoms, 180 k-points, spin-polarised): 29 s on 16 vCPUs (AMD EPYC).", "r²SCAN single point (12 atoms, 180 k-points, spin-polarised): 32 s on 16 vCPUs (AMD EPYC).", "Together these used 16 vCPU-minutes."]}}